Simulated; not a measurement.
{"step": "Ta((CH3)3CN)(N(CH3)2)3(NH)* → Ta((CH3)3CN)(HN(CH3)2)(N(CH3)2)2N*", "face": "ε-TaN(10-11)", "about": "Part of a network of reactions for the thermal atomic layer deposition of TaN on itself. The slab was cut from the crystal at rev-vdW-DF2's lattice (a = 5.210, c = 2.913 Å), and is 9.2 Å thick, with its lowest 58% of atoms held and N outermost. In rev-vdW-DF2 it had the lowest surface energy of 12 endings with the film's own formula, of 4 low-index faces that aren't polar, each in its smallest cell. In rev-vdW-DF2's tests of this slab with Cl, CO and an adatom, a finer k-mesh than the energies' moved an energy of adsorption by up to 0.02 eV (0.7%), a wider cell (where the site was the same) by 0.006 eV (0.3%), and more held layers by 0.03 eV (1.1%), where the percentages are of those energies' mean size. Vibrations are taken on a rigid slab, so by the reduced mass the stretch of a bond to one of its N, other than H's, can be a quarter or more too low. The film is taken to be this form of the crystal, though it may grow in another, or be amorphous.", "method": "Plane-wave PAW DFT in our DFT code. rev-vdW-DF2 made the structures and vibrations, from starts that learned potentials proposed, and r²SCAN+rVV10, optB88-vdW and RPBE are single points on those structures. optB88-vdW is close kin to rev-vdW-DF2, so their agreement shows little, and RPBE has no dispersion, so it binds large fragments too weakly. A star marks what is adsorbed. Each fragment is alone in its cell on a clean face, where a film that grows is crowded and rough. Energies are electronic, with no zero-point energy unless they say so. The slab is Ta84N84, with its lowest 98 atoms held, in a cell of 1.96 nm² by 27.5 Å, with a dipole correction. Its k-mesh is 2×2 shifted for structures and 2×2 shifted for energies, which are extrapolated from a Gaussian smearing of 0.2 eV. Each energy had a search for lower electronic states. rev-vdW-DF2's also tested for a magnet, and the other methods have spin only where it found one. Wavenumbers are with the slab held still, so by the reduced mass the stretch of a bond to one of its atoms is too low, by up to about half where that atom is much the lighter. Reactants and products are each at their lowest found, and apart, from runs that aren't among those timed here. Atoms count as bonded within 1.22 times the sum of their covalent radii plus 0.1 Å, and hollows of different stacking aren't told apart.", "search": "The learned potential PET-MAD began 18 scans and 40 guesses with the bonds half made, and refined the lowest, which it also tried at 24 other places. Another learned potential climbed from 32 copies of the lowest tops. DFT tried 2 of the lowest paths, and a lower one may exist. Moves between sites and conformers are taken to be faster than the step. One calculator jumped between all these structures, which is the likely cause of any warning on its trajectory's energy.", "known_errors": ["Against 15 barriers of small molecules on Ru, Rh, Ir and NiAl, derived from measurements (three are those of functionals that match molecular beams, one of them RPBE), the mean absolute error was 0.41 eV (46% of the mean size) in rev-vdW-DF2, 0.50 (55%) in r²SCAN+rVV10, 0.35 (39%) in optB88-vdW and 0.16 (18%) in RPBE. On average rev-vdW-DF2 put the 7 from the gas 0.56 eV (77%) too low, the 5 splittings on the surface 0.29 eV (31%) too low and the 3 recombinations 0.28 eV (22%) too high. In rev-vdW-DF2, 29 differences between them of over 0.2 eV (0.87 on average) were 58% off, and 86% had the right sign. So rev-vdW-DF2 missed our pass mark (0.2 eV and 25%, with differences under 50% off and 85% right in sign). RPBE met it. Trends between faces are barely tested. No measured case had a halogen, a precursor or a large ligand, or was on Mo or a silicide.", "In all 26 whole reactions that were checked against tabulated enthalpies (of metal halides, carbonyls and RuO₄), all four methods put the way from the gaseous precursor to the film too far uphill, by a mean 1.6 to 1.9 eV a molecule (47% to 57% of the mean size). Their spread doesn't show this error, and how it's shared among the steps is unknown.", "A random 162 steps were searched again on PET-MAD alone, about three times as hard and from another seed. In rev-vdW-DF2 its top was over 0.1 eV lower (about 14% of a typical barrier) in 24, and that much higher in 11. Only 10 of the lower ones were converged saddles that lead to the products, and those were at most 0.5 eV lower.", "As a test of the program alone, VASP made r²SCAN+rVV10 single points on the same structures for 1099 steps of smaller fragments without spin. Its barriers differed from our DFT code's by a mean 0.004 eV (0.6% of their mean size), and by at most 0.03."], "outcome": "The top is a saddle that was converged on DFT's forces, with a negative curvature along its mode. DFT relaxations from its two sides gave the structures before and after it. Those could stop at 0.05 eV/Å, so either may be a shelf and no true minimum.", "top_above_the_reactants_eV": {"rev-vdW-DF2": 1.18, "r²SCAN+rVV10": 1.25, "optB88-vdW": 1.22, "RPBE": 1.35, "range": "0.17 eV, 14% of their mean size (0.07 eV without RPBE)"}, "reaction_energy_eV": {"rev-vdW-DF2": 0.13, "r²SCAN+rVV10": 0.21, "optB88-vdW": 0.05, "RPBE": -0.07, "range": "0.28 eV, 243% of their mean size (0.16 eV without RPBE)", "signs": "differ, but only by RPBE's"}, "rates": {"about": "By transition-state theory, at kT/h over the highest in free energy of the top and the two sides, with no tunnelling, diffusion or count of equivalent paths. Where two fragments meet, a constant is per site, and is to be multiplied by both coverages. The adsorbate's atoms vibrate harmonically on a rigid slab, with imaginary modes and those under 50 cm⁻¹ raised to that, which understates the entropy of what is loosely bound.", "°C": [200, 300, 400], "forward": {"rev-vdW-DF2_zero_point_change_to_the_top_eV": -0.08, "rev-vdW-DF2_prefactor_over_the_top_at_300_°C_per_s": "1.5e+12", "log10_rate_constant_per_s": {"rev-vdW-DF2": [0.4, 2.5, 4.0], "r²SCAN+rVV10": [-0.3, 1.9, 3.5], "optB88-vdW": [0.1, 2.2, 3.7], "RPBE": [-1.3, 1.1, 2.7], "range": [1.7, 1.4, 1.3], "range_without_RPBE": [0.7, 0.6, 0.5]}}, "backward": {"rev-vdW-DF2_zero_point_change_to_the_top_eV": -0.15, "rev-vdW-DF2_prefactor_over_the_top_at_300_°C_per_s": "4.7e+11", "log10_rate_constant_per_s": {"rev-vdW-DF2": [2.1, 3.8, 5.0], "r²SCAN+rVV10": [2.1, 3.8, 5.0], "optB88-vdW": [0.9, 2.8, 4.1], "RPBE": [-1.9, 0.5, 2.2], "range": [4.0, 3.3, 2.8], "range_without_RPBE": [1.2, 1.0, 0.9]}}}, "in_rev-vdW-DF2": {"apart": {"Ta((CH3)3CN)(N(CH3)2)3(NH)*": "Ta to 1 N and 2 Ta; N to 1 Ta (×2); N to 2 Ta", "Ta((CH3)3CN)(HN(CH3)2)(N(CH3)2)2N*": "Ta to 1 N and 2 Ta; N to 1 Ta; N to 2 Ta"}, "along_the_path": {"before": {"eV_against_the_top_on_the_structures_mesh": -0.44, "parting_N43–H44_Å": 1.03, "forming_N38–H44_Å": 2.38, "bonded": "Ta to 1 N and 2 Ta; N to 1 Ta (×2); H to 1 Ta; N to 2 Ta"}, "top": {"eV_against_the_top_on_the_structures_mesh": 0.0, "parting_N43–H44_Å": 1.21, "forming_N38–H44_Å": 1.38, "bonded": "Ta to 1 N and 2 Ta; N to 1 Ta (×2); N to 2 Ta"}, "after": {"eV_against_the_top_on_the_structures_mesh": -0.88, "parting_N43–H44_Å": 2.5, "forming_N38–H44_Å": 1.03, "bonded": "Ta to 1 N and 3 Ta; N to 1 Ta (×2); N to 2 Ta"}}, "at_the_top": {"bonds_to_the_slab_Å": {"Ta1–N(s)": [2.32], "Ta1–Ta(s)": [3.1, 3.21], "N20–Ta(s)": [2.16], "N29–Ta(s)": [2.33], "N43–Ta(s)": [2.03, 2.1]}, "own_bonds_Å": {"C2–C6": 1.54, "C6–C7": 1.54, "C6–C11": 1.54, "Ta1–N15": 1.82, "C6–N15": 1.44, "Ta1–N20": 2.27, "C16–N20": 1.49, "N20–C21": 1.48, "Ta1–N29": 2.26, "C25–N29": 1.48, "N29–C30": 1.49, "Ta1–N38": 2.32, "C34–N38": 1.46, "N38–C39": 1.44, "Ta1–N43": 2.14, "Ta1–H44": 2.25, "N43–H44": 1.21}, "bader_charge_e": -1.12, "bader_charges_e": {"Ta1": 2.34, "C2": 0.03, "C6": 0.41, "C7": 0.03, "C11": 0.03, "N15": -1.17, "C16": 0.28, "N20": -1.19, "C21": 0.29, "C25": 0.3, "N29": -1.13, "C30": 0.27, "C34": 0.33, "N38": -1.08, "C39": 0.32, "N43": -1.52}, "work_function_eV": {"clean": 4.27, "with_it": 3.72}, "d_band_centre_of_the_bonded_atoms_when_clean_eV": 0.9, "largest_move_of_a_slab_atom_Å": 0.2, "wavenumbers_cm-1": "1052i 53 55 75 76 85 100 115 123 135 158 166 173 178 182 191 207 210 214 225 228 236 252 260 265 269 272 276 281 290 294 301 304 353 362 369 377 431 450 466 477 498 510 521 532 536 553 738 785 872 883 884 885 922 923 983 1006 1009 1009 1023 1044 1052 1060 1065 1076 1100 1112 1115 1121 1130 1166 1183 1186 1193 1200 1223 1320 1334 1336 1351 1354 1367 1375 1382 1399 1402 1402 1406 1416 1418 1421 1427 1428 1430 1433 1437 1437 1440 1443 1450 1452 1453 1463 1470 1566 2557 2862 2867 2877 2890 2898 2898 2929 2934 2936 2939 2941 2948 2965 2971 2987 2990 3001 3001 3002 3005 3012 3020 3029 3034 3052 3079", "structure_Å": "Ta1 0.00 0.00 1.82; C2 -0.13 -1.60 5.60; H3 -0.10 -1.60 6.70; H4 -1.06 -2.09 5.29; H5 0.72 -2.19 5.24; C6 -0.06 -0.15 5.07; C7 -1.24 0.64 5.66; H8 -1.18 0.65 6.76; H9 -1.24 1.68 5.30; H10 -2.19 0.18 5.38; C11 1.28 0.46 5.55; H12 2.13 -0.11 5.14; H13 1.34 0.45 6.64; H14 1.37 1.50 5.21; N15 -0.12 -0.14 3.63; C16 2.39 -1.66 2.36; H17 2.24 -1.71 3.45; H18 2.75 -0.65 2.11; H19 3.17 -2.38 2.06; N20 1.10 -1.98 1.67; C21 0.65 -3.26 2.24; H22 0.33 -3.14 3.29; H23 -0.16 -3.70 1.65; H24 1.49 -3.98 2.21; C25 -3.09 0.09 2.12; H26 -2.97 0.15 3.22; H27 -4.11 -0.26 1.88; H28 -2.97 1.13 1.76; N29 -2.09 -0.83 1.55; C30 -2.32 -2.10 2.30; H31 -3.40 -2.31 2.35; H32 -1.92 -2.01 3.32; H33 -1.85 -2.95 1.79; C34 0.00 2.99 3.10; H35 0.08 4.07 2.84; H36 0.37 2.87 4.13; H37 -1.07 2.72 3.08; N38 0.74 2.18 2.13; C39 2.11 2.61 2.05; H40 2.70 1.95 1.39; H41 2.18 3.69 1.70; H42 2.63 2.62 3.03; N43 -0.97 1.40 0.52; H44 -0.17 2.12 1.09; Ta(s) 0.10 0.98 -1.23; Ta(s) 1.07 -1.78 -0.49; N(s) 1.56 0.15 0.10; Ta(s) -2.34 -1.42 -0.69; Ta(s) -2.62 2.01 -0.49"}}, "run_times": ["a search for a fragment's poses with the learned potential PET-MAD (212 atoms): 3,004 s on 16 vCPUs (AMD EPYC).", "a search for a step's saddles with the learned potential PET-MAD (212 atoms): 8,778 s on 16 vCPUs (Intel Xeon).", "rev-vdW-DF2 search for a saddle and its ends in our DFT code, with the learned potential PET-MAD choosing the steps, 2 runs (212 atoms): 2,694 to 4,147 s each on 16 vCPUs (AMD EPYC).", "rev-vdW-DF2 relaxation of a slab in our DFT code (168 atoms): 202 s on 16 vCPUs (Intel Xeon).", "a run of our DFT code that needed more memory, 2 runs (168 to 212 atoms): 312 to 379 s each on 16 vCPUs (AMD EPYC).", "rev-vdW-DF2 single point on a slab in our DFT code, with a search for lower electronic states, 2 runs (168 to 212 atoms): 664 to 890 s each on 32 vCPUs (AMD EPYC).", "r²SCAN+rVV10 single point on a slab in our DFT code, with a search for lower electronic states, 2 runs (168 to 212 atoms): 831 to 1,000 s each on 16 vCPUs (AMD EPYC, Intel Xeon).", "optB88-vdW single point on a slab in our DFT code, with a search for lower electronic states, 2 runs (168 to 212 atoms): 369 to 496 s each on 16 vCPUs (Intel Xeon).", "RPBE single point on a slab in our DFT code, with a search for lower electronic states, 2 runs (168 to 212 atoms): 187 to 431 s each on 16 vCPUs (AMD EPYC, Intel Xeon).", "rev-vdW-DF2 single point on a slab in our DFT code, with a search for lower electronic states (168 atoms): 192 s on 16 vCPUs (AMD EPYC).", "searches for saddles and their ends with a learned potential, and not DFT (212 atoms): 36 s on one shared H100.", "rev-vdW-DF2 force constants of an adsorbate by finite differences in our DFT code, 8 runs (212 atoms): 3,205 to 11,545 s each on 16 vCPUs (AMD EPYC, Intel Xeon)."]}